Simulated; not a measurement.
{"formula": "Ag2InBSe4", "space_group": "I-4", "property": "orbital make-up of the electronic states", "method": {"name": "r²SCAN, with Löwdin's projections of the states", "program": "our DFT code", "known_error": "In our tests on 61 crystals, our DFT code and VASP agreed within 0.05 eV on a centre and 1 point on a share nine times in ten, but another choice of orbitals often changes a share by 10 to 60% of itself, and typically moves a centre by 0.1 eV, or by 0.3 for an early metal's d and 0.7 for a metal's p."}, "notes": ["Our DFT code projects the states on free atoms' orbitals, made orthogonal by Löwdin's method, and our own script averages over energy, so counts and shares are approximate.", "A shell's centre is the mean energy of the middle 80% of its filled states, over all its element's atoms, and its marks are the means around their 10% and 90% points. Its count includes its share of the bonds, so a formally empty shell has one too.", "The shares of the highest filled and the lowest empty state are means over any states that are degenerate with them. Those within 0.3 eV can differ, since a flatter band nearby can outweigh that state.", "These states are calculated without spin–orbit coupling, which would split In 5p and Se 4p.", "The remaining notes are on the crystal's structure and ground state.", "r²SCAN puts Cu's and Ag's filled d levels too high, so such a compound's gap is typically 0.6 to 1.1 eV too narrow, and can close."], "caution": "Some of these results are doubtful; see the notes after them.", "structure": {"cell": {"a": 5.925, "c": 10.703}, "sites": [["Ag", "2a", 0, 0, 0], ["Ag", "2c", 0, 0.5, 0.25], ["In", "2b", 0, 0, 0.5], ["B", "2d", 0, 0.5, 0.75], ["Se", "8g", 0.2073, 0.2939, 0.8573]], "relaxed_in": "r²SCAN", "starting_structure": "a calculated one, made by putting other elements into a structure from the Materials Project or the Crystallography Open Database and relaxing it with the learned potential PET-OMat"}, "values": {"filled_shells": {"Ag 4d": {"electrons_per_atom": 9.9, "centre_eV": -3.35, "lower_mark_eV": -4.4, "upper_mark_eV": -1.7}, "In 5s": {"electrons_per_atom": 1.1, "centre_eV": -6.23, "lower_mark_eV": -12.1, "upper_mark_eV": -2.9}, "In 5p": {"electrons_per_atom": 1.6, "centre_eV": null, "lower_mark_eV": null, "upper_mark_eV": -1.3}, "B 2p": {"electrons_per_atom": 2.3, "centre_eV": null, "lower_mark_eV": null, "upper_mark_eV": -2.4}, "Se 4p": {"electrons_per_atom": 4.5, "centre_eV": -3.08, "lower_mark_eV": -6.1, "upper_mark_eV": -0.7}}, "shares_within_0.3_eV_of_the_valence_band_top_percent": {"Se 4p": 72, "Ag 4d": 22, "In 5p": 2, "the rest": 3}, "shares_within_0.3_eV_of_the_conduction_band_bottom_percent": {"In 5s": 18, "Se 4p": 18, "Ag 4d": 1, "the rest": 62}, "shares_of_the_highest_filled_state_percent": {"Se 4p": 74, "Ag 4d": 22, "In 5p": 1, "the rest": 3}, "shares_of_the_lowest_empty_state_percent": {"In 5s": 19, "Se 4p": 9, "the rest": 71}}, "ground_state": {"method": "r²SCAN", "program": "our DFT code", "energy_above_hull_meV_per_atom": 32, "magnetic_order": "none"}, "notes_on_the_results": {"notes": ["Part of In 5p lies far down, among the s bands, which pull its lower mark down to −13.6 eV, and can pull its centre too, which comes out at −5.31 eV, so neither is given as a value.", "Part of B 2p lies far down, among the s bands, which pull its lower mark down to −13.2 eV, and can pull its centre too, which comes out at −6.36 eV, so neither is given as a value.", "Energies are from the valence-band top, and states are counted down to −12 eV, or −17 for In 5s, In 5p, B 2p and Se 4p. A shell may have gaps between its marks, so its centre is a mean and needn't be a level. Weight in a distant band can pull a mark far out, and the centre too.", "At the conduction-band bottom the band is so light that few k-points lie near it, so the shares within 0.3 eV of it may be off by 10 points.", "The rest of the states lies in shells that aren't named, such as most elements' outer s, or in no orbital, as between the atoms. At the conduction-band bottom it is so large that the named shells are a poor description. Most metals' empty p shells aren't projected on, so their neighbours' counts and shares take in part of that weight."]}, "run_times": {"this_property": ["Our DFT code, r²SCAN single point with density of states (8 atoms, 6×6×6 k-mesh, 11×11×11 k-mesh for the density of states): 17 s on 16 vCPUs (AMD EPYC)."]}}